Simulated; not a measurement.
{"formula": "Ru2ZrAl", "space_group": "P4/mmm", "property": "electric field gradients and quadrupole couplings", "method": {"name": "r²SCAN", "program": "dft", "known_error": "In our tests on 74 crystals, 83 quadrupole couplings of various elements lay typically 10% from the measured ones, and within 25% four times in five, though small ones can be far off."}, "notes": ["The gradients are for atoms at rest. Vzz is the tensor's principal value of largest size. A coupling is the size of eQVzz/h, for the isotope's tabulated quadrupole moment Q (Stone, IAEA, INDC(NDS)-0833, 2021)."], "caution": "Some of these results are doubtful; see the notes after them.", "structure": {"cell": {"a": 3.158, "c": 6.157}, "sites": [["Ru", "2g", 0, 0, 0.266], ["Zr", "1c", 0.5, 0.5, 0], ["Al", "1d", 0.5, 0.5, 0.5]], "relaxed_in": "r²SCAN", "starting_structure": "a calculated one from the Open Quantum Materials Database"}, "values": {"sites": {"Ru": {"Vzz_1e21_V_per_m2": -2.51, "asymmetry": 0.0, "isotope": "101Ru", "quadrupole_coupling_size_MHz": 27.9, "highest_NQR_line_MHz": 8.38}, "Zr": {"Vzz_1e21_V_per_m2": -1.39, "asymmetry": 0.0, "isotope": "91Zr", "quadrupole_coupling_size_MHz": 5.93, "highest_NQR_line_MHz": 1.78}, "Al": {"Vzz_1e21_V_per_m2": -1.03, "asymmetry": 0.0, "Vzz_axis": "along c", "isotope": "27Al", "quadrupole_coupling_size_MHz": 3.64, "highest_NQR_line_MHz": 1.09}}}, "ground_state": {"method": "r²SCAN", "program": "dft", "energy_above_hull_meV_per_atom": 29, "magnetic_order": "none"}, "notes_on_the_results": {"notes": ["By Löwdin's projections, Al's p orbital along the axis of Vzz holds 0.80 electrons, and the two across it 0.71 each on average. These counts move charge from anions to cations, so they compare only between sites with like neighbours, and to about 0.03 electron. In our tests an imbalance of under 0.2 electron followed the gradient poorly.", "At Ru and Zr, a coarser mesh of k-points may change the gradient by up to a quarter, or by 0.04 × 10²¹ V/m² where it is small.", "The remaining notes are on the crystal's structure and ground state.", "Another structure of this formula, one from the Materials Project in space group Fm-3m, lies 26 meV per atom below the crystal."]}, "run_times": {"this_property": ["r²SCAN single point with electric field gradients (4 atoms, 16,250 k-points): 20 s on 16 vCPUs (Intel Xeon).", "r²SCAN single point with electric field gradients (4 atoms, 6,084 k-points): 31 s on 4 vCPUs (Intel Xeon).", "r²SCAN single point (4 atoms, 3,388 k-points): 26 s on 4 vCPUs (Intel Xeon).", "Together these used 9.1 vCPU-minutes."]}}